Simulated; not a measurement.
{"formula": "SbPS4", "space_group": "P-1", "property": "point defect", "of": {"defect": "S vacancy", "site": ["S", "2i", 0.1953, 0.8671, 0.7469]}, "method": {"name": "r²SCAN+rVV10 supercell at one k-point, searched from several starting structures in PBEsol, corrected for its size, and set against HSE06's band edges", "program": "VASP 6.6.1, with our DFT code for the band edges and the permittivity, and pydefect 0.10.1 for the correction", "known_error": "Seven anion vacancies' levels were 0.6 eV from measured ones on average; formation energies were 0.5 eV off for Schottky and Frenkel pairs, nearly all in halides, and a like calculation of neutral oxygen vacancies was 0.8 eV off."}, "notes": ["The remaining notes are on the crystal's structure and ground state.", "The gap in r²SCAN+rVV10 is typically 20 to 30% too narrow, by our tests."], "caution": "Some of these results are doubtful; see the notes after them.", "structure": {"cell": {"a": 6.322, "b": 13.014, "c": 22.477, "alpha": 89.91, "beta": 90.07, "gamma": 93.39}, "sites": [["Sb", "2i", 0.085, 0.4965, 0.3203], ["Sb", "2i", 0.1194, 0.773, 0.0878], ["Sb", "2i", 0.1436, 0.9837, 0.342], ["Sb", "2i", 0.3522, 0.9945, 0.8212], ["Sb", "2i", 0.385, 0.2706, 0.5869], ["Sb", "2i", 0.4142, 0.4834, 0.8418], ["P", "2i", 0.066, 0.4323, 0.1751], ["P", "2i", 0.114, 0.7965, 0.4467], ["P", "2i", 0.1411, 0.023, 0.1287], ["P", "2i", 0.3572, 0.9337, 0.6752], ["P", "2i", 0.3999, 0.2946, 0.9451], ["P", "2i", 0.4267, 0.5197, 0.6295], ["S", "2i", 0.0066, 0.5787, 0.1997], ["S", "2i", 0.0317, 0.76, 0.3612], ["S", "2i", 0.0502, 0.9126, 0.1895], ["S", "2i", 0.1194, 0.9032, 0.8997], ["S", "2i", 0.1548, 0.1983, 0.5022], ["S", "2i", 0.1578, 0.9253, 0.6037], ["S", "2i", 0.189, 0.1911, 0.9845], ["S", "2i", 0.2133, 0.6468, 0.8476], ["S", "2i", 0.2424, 0.6308, 0.6615], ["S", "2i", 0.1953, 0.8671, 0.7469], ["S", "2i", 0.2645, 0.4458, 0.5601], ["S", "2i", 0.2671, 0.4364, 0.943], ["S", "2i", 0.211, 0.3665, 0.2474], ["S", "2i", 0.282, 0.938, 0.4431], ["S", "2i", 0.2838, 0.9471, 0.0599], ["S", "2i", 0.2626, 0.424, 0.1036], ["S", "2i", 0.301, 0.6949, 0.4873], ["S", "2i", 0.2962, 0.4068, 0.3998], ["S", "2i", 0.3539, 0.1345, 0.1595], ["S", "2i", 0.3331, 0.7017, 0.0025], ["S", "2i", 0.3852, 0.1469, 0.348], ["S", "2i", 0.4526, 0.0795, 0.7004], ["S", "2i", 0.4726, 0.2599, 0.8594], ["S", "2i", 0.4906, 0.409, 0.6901]], "relaxed_in": "r²SCAN+rVV10", "starting_structure": "a measured one from the Crystallography Open Database"}, "values": {"host_band_gap_eV": 2.75, "stable_charges": [2, 0, -1, -2], "further_charges_may_be_stable": true, "transition_levels": [{"charges": "+2/0", "above_valence_band_eV": 0.63, "below_conduction_band_eV": 2.12}, {"charges": "0/-1", "above_valence_band_eV": 2.08, "below_conduction_band_eV": 0.66}, {"charges": "-1/-2", "above_valence_band_eV": 2.49, "below_conduction_band_eV": 0.26}], "formation_energy_with_fermi_level_at_valence_band_top_eV": {"+2": -0.27, "+1": 0.75, "0": 0.99, "-1": 3.07, "-2": 5.56}, "formation_energy_with_fermi_level_in_mid_gap_eV": 0.99, "growth_for_these_energies": {"favours_the_defect": "most", "chemical_potentials_from_elements_at_0_K_eV": {"S": -0.44}, "in_equilibrium_with": ["elemental P", "solid Sb₂S₃ from the Materials Project"]}, "opposite_growth": {"chemical_potentials_from_elements_at_0_K_eV": {"S": 0.0}, "in_equilibrium_with": ["elemental S"], "adds_to_formation_energy_eV": 0.44}, "unpaired_electrons": {"+2": 0, "0": 0, "-1": 1, "-2": 0}, "capture_of_a_carrier": {"charge_before": 2, "captures": "electron", "zero_phonon_line_eV": 1.73, "relaxation_energy_eV": 0.87, "mean_phonon_energy_meV": 18, "huang_rhys_factor": 49.7, "classical_barrier_to_nonradiative_capture_eV": 0.21, "emission_peak_if_radiative_eV": 0.86, "emission_width_at_300_K_eV": 0.51}}, "ground_state": {"method": "r²SCAN+rVV10", "program": "our DFT code", "energy_above_hull_meV_per_atom": 0, "magnetic_order": "none"}, "notes_on_the_results": {"notes": ["Charges from +2 to −2 were calculated, in a supercell of 144 atoms whose images lie 12.6 Å apart. There, at one mean-value k-point, away from Γ, VASP relaxed twelve defect structures with PBEsol, and then, with r²SCAN+rVV10, the best at each charge that the defect held. A relaxation stops, often at its first step in the second functional, once it is predicted to gain under 4 meV more in the first or 8 meV in the second, and that gain is counted. One that runs out of steps may have up to 50 meV left. The size correction (after Kumagai and Oba) uses a static permittivity of 7 to 22 by axis. Of three sites it is on the one that is lowest at a charge of +2, by 0.23 and 0.41 eV in PBEsol. Its other charges were started only there, and on another site its levels may differ. Of the 24 sites that S has, only three were calculated.", "Aligned by the mean electrostatic potential, HSE06's valence-band top lies 0.31 eV below r²SCAN+rVV10's, and its conduction-band bottom 0.25 eV above r²SCAN+rVV10's, whose gap is 2.19 eV with the supercell's settings. These values leave out spin–orbit coupling, which narrows the ground state's gap by 0.04 eV. Unless it is said below, a deep level stays put while those edges move, so its depth changes by that edge's shift.", "The level (+2/0) takes more than one electron at once (negative U), and there the charge +1 lies 0.39 eV higher.", "At a charge of +2, one Sb atom nearby moves 1.3 Å away from the site, and then has 5 S at 2.52 to 2.93 Å. At a charge of 0, one S atom nearby moves 1.1 Å, to lie between two empty sites, and then has 1 P at 2.05 Å and 1 Sb at 2.59 Å, while one other S atom moves 0.6 Å towards the site. At a charge of −1, with one unpaired electron and 63% of the atoms' spin on one Sb, its nearest P (at first 2.07 Å away) moves about 0.35 Å inwards, and its nearest Sb (at first 2.52 Å away) moves about 0.05 Å outwards. At a charge of −2, its nearest P (at first 2.07 Å away) moves about 0.3 Å inwards, and its nearest Sb (at first 2.52 Å away) moves about 0.2 Å inwards.", "At a charge of +2 the defect can capture an electron from the conduction-band bottom, which frees 1.73 eV. The atoms then move, by 14.0 amu^½ Å in mass-weighted distance, and give 0.87 eV to phonons, so the emission peaks at 0.86 eV. Of that relaxation, 0.09 eV is the correction for the cell's size, mostly for the ions' polarisation beyond it. The motion and its forces are only those within the cell. By the forces that set off that motion, the phonons' mean energy is 18 meV, and so the Huang–Rhys factor is 50. That makes the band 0.29 eV wide at half its height in the cold, and 0.51 eV at 300 K. The two states' parabolas cross 0.21 eV up, which is the classical barrier to capture without light. Any error in HSE06's gap passes into these energies. This capture is at the level (+2/+1), 1.02 eV above the valence-band top and 1.73 eV below the conduction-band bottom. That isn't among the levels above, since the state at a charge of +1 misses being stable by 0.39 eV where it comes nearest. In that state, with one unpaired electron and 72% of the atoms' spin on one P and two S, one S atom nearby moves 1.2 Å, and then has 1 P at 1.98 Å and 1 Sb at 2.71 Å, while one other S atom moves 0.7 Å towards the site. Stiff modes rule the phonons' mean energy, so the Huang–Rhys factor is a lower bound. The electron is taken from its band's edge, though by this method it first traps itself in this crystal, by 0.27 eV, which would lower the zero-phonon line by as much. In our tests in GaN, this method's emission peaks were 0.15 to 0.9 eV too low.", "That near the conduction-band bottom, and at so high a charge, (−1/−2) may not lie in the gap at all, given the error of the correction for the cell's size.", "With the Fermi level at the conduction-band bottom, Sb on S's site and a distant vacancy of Sb together cost 1.9 eV less, so there this vacancy may turn into such a pair.", "With the Fermi level less than 0.14 eV above the valence-band top its energy is below zero, so it would form until it had pushed the Fermi level back.", "By this method, the last electron at a charge of −2 is bound hardly more deeply, if at all, than one that traps itself in the perfect crystal, which gains 0.27 eV with its self-interaction avoided. So it may belong or pass to the host, and that charge may not be stable. Only the nearest neighbours are listed, so longer bonds may be left out. HSE06 often makes so wide a gap too narrow, by a few tenths of an eV or, in the widest, by over 2 eV, so levels may lie further from one edge or both than is given, and one just inside the true gap may be missed. The edges' error also passes into the formation energies of charged states, and of those with a shallow or localised carrier."]}, "run_times": {"this_property": ["Our DFT code, r²SCAN single point, 2 runs (72 atoms): 3 s (6 k-points) and 3 s (24 k-points) on one H100 GPU.", "Our DFT code, r²SCAN single point with band energies, 3 runs (72 atoms, 6 k-points): from 24 s (bands at 14 k-points) to 55 s (bands at 32 k-points) on 16 vCPUs (AMD EPYC), summing to 2.2 min.", "Our DFT code, r²SCAN single point with band energies (72 atoms, 12 k-points, bands at 4 k-points): 4 s on one H100 GPU.", "Our DFT code, HSE06 single point (72 atoms, 4 k-points): 5.5 min on 32 vCPUs (AMD EPYC).", "Our DFT code, r²SCAN DFPT Γ-point phonons, permittivity and Born charges with their ground state (72 atoms, 8 k-points, further k-points of its own for the field's response): 53 min on 16 vCPUs (Intel Xeon).", "pydefect, finite-size charge corrections, 17 runs: 2 to 3 s each on 4 vCPUs (Intel Xeon), summing to 45 s.", "Its runs, timed or not, include those on the perfect crystal, and any on an element, but not those behind its hull of competing phases."]}}